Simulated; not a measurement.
{"formula": "Ta4CoP", "space_group": "P4/mcc", "property": "surface energy and work function", "of": {"face": "(1 0 0)", "termination": "half a plane of P, with Ta at 1.03 Å beneath it as cut"}, "method": {"name": "r²SCAN on a slab", "program": "dft", "known_error": "In our r²SCAN tests, work functions were 0.2 eV too low on average and up to 0.7 (37 faces of 16 crystals), and five elements' mean surface energies within 21% of measurement; compounds' are untested."}, "notes": ["The surface stress is rough: in our test on one face of a metal, it went from 0.8 to 1.9 N/m with the mesh and the thickness.", "The cut leaves half of one plane on each side, and a face that ends in a whole plane can have very different values.", "The cut breaks 33.0 Ta–Ta (2.81 to 3.30 Å), 26.4 Ta–P (2.65 Å) and 6.6 P–P (2.48 Å) bonds per nm², for the two new faces together.", "The slab is bare and stoichiometric. A learned potential (PET-OMat) chose its cut and starting positions, from which r²SCAN relaxed it. A reconstruction may have been missed, and no other thickness was tried.", "The values leave out spin–orbit coupling.", "The remaining notes are on the crystal's structure and ground state.", "A real form can lie above another if it is made at high pressure or temperature. DFT can also misrank two forms, as r²SCAN puts rutile above anatase, and hcp Co above bcc.", "r²SCAN puts the magnetic metals Cr, Fe and Co too low in energy beside many of their compounds, so one that has been made can seem unstable, most of all where that element is among its competing phases."], "structure": {"cell": {"a": 6.109, "c": 4.967}, "sites": [["Ta", "8m", 0.1566, 0.3319, 0], ["Co", "2a", 0, 0, 0.25], ["P", "2c", 0.5, 0.5, 0.25]], "relaxed_in": "r²SCAN", "starting_structure": "a calculated one from the Materials Project", "slab": {"atoms": 24, "thickness_A": 12.2, "surface_cell": {"a": 4.97, "b": 6.11, "gamma": 90.0}}}, "values": {"surface_energy_J_per_m2": 2.52, "work_function_eV": 4.33, "tensile_surface_stress_averaged_over_directions_N_per_m": 1.3, "outer_atoms_move_out_from_slab_middle_A": {"P": -0.16}}, "ground_state": {"method": "r²SCAN", "program": "dft", "energy_above_hull_meV_per_atom": 109, "magnetic_order": "none"}, "notes_on_the_results": {"notes": ["Another cut of this face gives 2.72 J/m², as the mean of its two sides.", "The remaining notes are on the crystal's structure and ground state.", "The crystal lies 109 meV per atom above another structure of this formula, one built by analogy with a form of Ta₄CoNi, in space group I422."]}, "run_times": {"this_property": ["The learned potential PET-OMat, first guess at the structure, which DFT may not use (12 atoms): 12 s on 4 vCPUs (AMD EPYC).", "The learned potential PET-OMat, screening and relaxations of candidate slabs, 3 runs (at most 112 atoms): from 27 s (1 face) to 92 s (13 faces) on 16 vCPUs, summing to 2.5 min.", "r²SCAN relaxation in a fixed cell, 6 runs (cell with vacuum): from 49 s (36 atoms, 36 k-points, 5 steps) to 4.3 min (72 atoms, 24 k-points, 6 steps) on 16 vCPUs (Intel Xeon), summing to 11 min.", "r²SCAN single point, 10 runs: from 12 s (12 atoms, 1,134 k-points) to 3.3 min (72 atoms, 49 k-points, cell with vacuum) on 16 vCPUs, summing to 11 min.", "r²SCAN single point, 2 runs: 23 s (12 atoms, 1,089 k-points) and 48 s (24 atoms, 99 k-points, cell with vacuum) on 16 vCPUs.", "r²SCAN relaxation in a fixed cell (24 atoms, 48 k-points, cell with vacuum, 6 steps): 1.8 min on 4 vCPUs (AMD EPYC).", "Together these used 6.9 vCPU-hours.", "These runs were for 7 cuts of its faces together."]}}